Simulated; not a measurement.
{"formula": "SnF2", "space_group": "C2/m", "property": "Bader charges", "method": {"name": "r²SCAN+rVV10, with Bader's analysis of the density", "program": "our DFT code", "known_error": "In our tests on over 100 crystals, our DFT code's and VASP's mean charges of an element differed by 0.01 e in the median, and by about 0.3 e at most, in perchlorates, where our DFT code's match a calculation with all the electrons."}, "notes": ["A Bader charge is not an oxidation state: in a salt it's usually smaller, and in an alloy it also counts how the atoms share the space.", "Our own script averages the atoms' charges, and gives any maximum of the density on a bond between two like atoms of a non-metal or metalloid to those atoms.", "The values leave out spin–orbit coupling.", "The remaining notes are on the crystal's structure and ground state.", "The gap of a halide in r²SCAN+rVV10 is typically 25 to 35% too narrow, by our tests."], "values": {"mean_charges_e": {"Sn": 1.61, "F": -0.8}, "mean_basin_volumes_Å3": {"Sn": 22.1, "F": 14.9}}, "structure": {"cell": {"a": 8.864, "b": 4.357, "c": 6.624, "beta": 125.96}, "sites": [["Sn", "4i", 0.2456, 0, 0.2676], ["F", "4i", 0.0256, 0, 0.8314], ["F", "4i", 0.2931, 0, 0.6497]], "relaxed_in": "r²SCAN+rVV10", "starting_structure": "a calculated one from the Alexandria database"}, "ground_state": {"method": "r²SCAN+rVV10", "program": "our DFT code", "energy_above_hull_meV_per_atom": 46, "magnetic_order": "none"}, "notes_on_the_results": {"notes": ["The remaining notes are on the crystal's structure and ground state.", "The crystal lies 46 meV per atom above another structure of this formula, one from our own calculations in space group Pbcn.", "Another structure of this formula, a measured one (COD 1523455) in space group C2/c, lies 40 meV per atom below the crystal."]}, "run_times": {"this_property": ["Our DFT code, r²SCAN+rVV10 single point with Bader charges (6 atoms, 405 k-points): 16 s on 4 vCPUs (AMD EPYC)."]}}